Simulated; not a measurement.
{"material": "amorphous Si₁O₁.₂₂N₀.₅₂ on monolayer MoSe₂", "family": "amorphous insulators on monolayer channels", "design": {"channel": "MoSe2", "host": "Si", "guest": "Si", "share": 0.4, "nitrogen": 0.3}, "what": "one periodic stack of amorphous Si₁O₁.₂₂N₀.₅₂ and monolayer MoSe₂, with two interfaces", "formula": "Mo12H8N28O66Se24Si52", "method": "A stack is periodic, with one perfect trigonal prismatic sheet of 12 formula units between the two faces of a film of the insulator. The film was melted and quenched alone by the learned potential PET-MAD, with every mass set to 25 u, and four hydrogens on each face, which extra anions balance (two H₂O in an oxide). Restraints kept it within 21 Å, the anions apart, and each hydrogen on an anion near its face. That potential, with D3's dispersion, laid the sheet on the film and set the stack's height. Then r²SCAN+rVV10 relaxed its atoms for up to about eight steps at Γ, and r²SCAN at one other k-point lined up the sheet and the film's middle by the potentials at their atoms. The insulator's edges are medians over 6 cells of the glass alone, which PET-MAD quenched and r²SCAN relaxed. They are from PBE0 with 1/ε∞ of exact exchange, in one snapshot of PET-MAD's zero-point and 300 K vibrations. The sheet is cut from the 2H crystal, as r²SCAN+rVV10 relaxes that. Its edges are the free sheet's in HSE06, each moved as spin–orbit coupling moves r²SCAN's. The code is our DFT code, but for the crystal, the spin–orbit shifts and the glass's ε∞, which are VASP's.", "check_against_measurements": {"summary": "This method failed its check, against 20 barriers for holes by photoemission on MoS₂ and WS₂ of one or more layers. A change of insulator was 1.31 eV off (root mean square), where 0.5 was allowed and predicting no change gives 1.28. The values were 1.0 eV off, and the worst, one each of TiO₂ and ZnO, 2.5 eV. Three changes of channel on silica were 0.95 eV off, against 0.57. Six conduction edges by internal photoemission were from 0.4 eV too low to 1.4 eV too high. These figures are from before hydrogen was tethered to the anions in the melt. The channel's gap, which the barrier for electrons subtracts, is unchecked, as are the density, the permittivity and the bonds.", "properties": {}}, "caveats": ["The barriers rest on the dipoles of the film's faces, which the potential and the assumed amount of hydrogen set, and the standard errors leave that out. The potential feels no long-range field, and nothing keeps a film unpolarised. So a stack's barriers are for the film's middle, between faces whose own can differ by 2 eV. An insulator that is grown on a sheet may meet it quite differently, and its screening of the sheet's gap isn't included.", "A stack has a gap if r²SCAN gives it over 0.3 eV at its one k-point. The others are averaged in, and the mean is unsound if they are the majority.", "By our own rule, a cell is partly crystallised if its cations' strongest Bragg peak is over half a perfect crystal's. Glassy ones have 0.15 to 0.4 of it, and some lie between.", "The hybrid's gaps of these glasses can miss those of real films by about 2 eV either way. Silica's is 9.9 eV against a measured 8.9 (Afanas'ev and Stesmans, 2000).", "The quick quench leaves defects in some films, such as molecules of water, or silicon with under four anions."], "this_stack": {"electron_barrier_ev": 1.313, "hole_barrier_ev": 3.46, "r2scan_gap_at_one_k_point_ev": 1.018}, "mean_of_all_stacks": {"electron_barrier_ev": 2.348, "hole_barrier_ev": 2.429, "percent_with_a_gap": 68.75}, "partly_crystallised": false, "strongest_bragg_peak_of_the_cations": 0.205, "closest_pair_across_without_hydrogen": {"atoms": "Se–O", "angstrom": 3.0}, "hydrogens_on_no_anion": 0, "oxygens_with_two_or_more_hydrogens": 1, "silicons_with_under_four_anions": 4, "quench_ps": 13.8, "structure_from_learned_potential": {"lattice_angstrom": [[11.46, 0.0, 0.0], [-5.73, 9.924, 0.0], [0.0, 0.0, 26.397]], "sites_fractional": [["Mo", 0.1623, 0.6776, 0.0632], ["Se", 0.8288, 0.3444, 0.0007], ["Se", 0.8283, 0.3439, 0.1264], ["Mo", 0.3285, 0.0112, 0.0625], ["Se", 0.9956, 0.6787, 0.002], ["Se", 0.9948, 0.6782, 0.1251], ["Mo", 0.1618, 0.1778, 0.0631], ["Se", 0.8278, 0.8443, 0.0], ["Se", 0.8281, 0.8438, 0.1256], ["Mo", 0.3277, 0.5101, 0.0623], ["Se", 0.9949, 0.1781, 0.0008], ["Se", 0.9951, 0.1773, 0.1259], ["Mo", 0.4947, 0.8437, 0.0628], ["Se", 0.1609, 0.5105, 0.0001], ["Se", 0.1622, 0.5112, 0.1258], ["Mo", 0.4953, 0.3441, 0.0633], ["Se", 0.1617, 0.0117, 0.0], ["Se", 0.1619, 0.0109, 0.1254], ["Mo", 0.6616, 0.677, 0.0628], ["Se", 0.3289, 0.3437, 0.0], ["Se", 0.3284, 0.3446, 0.1258], ["Mo", 0.8287, 0.0108, 0.0633], ["Se", 0.495, 0.6775, 0.9997], ["Se", 0.4933, 0.6756, 0.1245], ["Mo", 0.662, 0.1782, 0.0633], ["Se", 0.3286, 0.8439, 0.9999], ["Se", 0.3283, 0.8454, 0.1249], ["Mo", 0.8279, 0.5099, 0.0636], ["Se", 0.496, 0.1782, 0.0003], ["Se", 0.4946, 0.1769, 0.1258], ["Mo", 0.995, 0.8458, 0.063], ["Se", 0.6623, 0.5099, 0.0007], ["Se", 0.6616, 0.5113, 0.1262], ["Mo", 0.9949, 0.3444, 0.0635], ["Se", 0.662, 0.0112, 0.0006], ["Se", 0.6612, 0.0107, 0.1256], ["O", 0.3477, 0.4141, 0.5416], ["N", 0.535, 0.2774, 0.7825], ["Si", 0.2947, 0.8906, 0.8447], ["N", 0.4588, 0.2899, 0.5918], ["O", 0.7333, 0.7564, 0.5802], ["O", 0.6837, 0.9359, 0.5422], ["O", 0.2432, 0.7254, 0.6228], ["O", 0.7408, 0.9357, 0.6411], ["Si", 0.5967, 0.1031, 0.2766], ["O", 0.7282, 0.322, 0.3512], ["O", 0.088, 0.2433, 0.6905], ["Si", 0.4075, 0.8585, 0.468], ["Si", 0.2661, 0.3623, 0.489], ["N", 0.2206, 0.4666, 0.4682], ["O", 0.2688, 0.0345, 0.3516], ["Si", 0.9401, 0.6022, 0.7393], ["O", 0.7605, 0.9398, 0.4463], ["Si", 0.3385, 0.1217, 0.596], ["O", 0.3645, 0.3377, 0.4493], ["O", 0.3201, 0.2358, 0.7169], ["O", 0.0365, 0.1604, 0.7887], ["O", 0.0765, 0.7311, 0.4602], ["N", 0.2722, 0.513, 0.3618], ["O", 0.3769, 0.754, 0.2328], ["Si", 0.4598, 0.5051, 0.862], ["Si", 0.6633, 0.8476, 0.5929], ["Si", 0.8953, 0.5101, 0.843], ["N", 0.5768, 0.0087, 0.6917], ["N", 0.9989, 0.5627, 0.7907], ["N", 0.4913, 0.7639, 0.6088], ["Si", 0.6218, 0.5566, 0.3693], ["Si", 0.4826, 0.6539, 0.659], ["N", 0.4766, 0.1728, 0.4112], ["O", 0.637, 0.8102, 0.2232], ["N", 0.2027, 0.0939, 0.6364], ["O", 0.1845, 0.4915, 0.8146], ["O", 0.9208, 0.3807, 0.8501], ["N", 0.3521, 0.8161, 0.5259], ["O", 0.0261, 0.9196, 0.509], ["O", 0.6815, 0.7063, 0.4865], ["Si", 0.4858, 0.075, 0.677], ["Si", 0.1298, 0.5108, 0.3428], ["Si", 0.6638, 0.4455, 0.7769], ["Si", 0.7173, 0.0133, 0.4894], ["Si", 0.2397, 0.076, 0.6993], ["N", 0.7609, 0.3683, 0.5498], ["O", 0.7468, 0.4934, 0.8308], ["N", 0.0072, 0.7627, 0.3247], ["O", 0.3061, 0.452, 0.2682], ["O", 0.9194, 0.9523, 0.3444], ["Si", 0.0644, 0.833, 0.2578], ["N", 0.4522, 0.5929, 0.8078], ["O", 0.13, 0.7461, 0.2311], ["N", 0.8717, 0.6565, 0.523], ["Si", 0.7452, 0.7925, 0.4356], ["O", 0.1183, 0.4709, 0.6513], ["Si", 0.2481, 0.7439, 0.2632], ["Si", 0.9554, 0.8475, 0.3632], ["Si", 0.9946, 0.1785, 0.5332], ["O", 0.8921, 0.5257, 0.4056], ["O", 0.3304, 0.9108, 0.4294], ["Si", 0.4882, 0.3134, 0.4435], ["Si", 0.9633, 0.1802, 0.7409], ["N", 0.3369, 0.7695, 0.8448], ["Si", 0.7433, 0.3989, 0.4037], ["O", 0.8241, 0.0493, 0.7256], ["O", 0.1306, 0.5792, 0.402], ["O", 0.1024, 0.9858, 0.7291], ["N", 0.5308, 0.2543, 0.4973], ["O", 0.7832, 0.4829, 0.7341], ["Si", 0.9024, 0.5328, 0.5452], ["N", 0.1786, 0.994, 0.256], ["Si", 0.3893, 0.5365, 0.3173], ["Si", 0.7233, 0.6552, 0.5366], ["Si", 0.0684, 0.8791, 0.7762], ["O", 0.8669, 0.4972, 0.2784], ["Si", 0.0995, 0.0992, 0.8283], ["O", 0.0318, 0.6255, 0.6894], ["N", 0.3496, 0.5441, 0.7041], ["O", 0.4788, 0.4769, 0.3415], ["O", 0.603, 0.5918, 0.8919], ["Si", 0.6715, 0.939, 0.6961], ["O", 0.336, 0.0127, 0.7053], ["N", 0.5126, 0.5465, 0.6286], ["O", 0.9428, 0.6054, 0.893], ["O", 0.7344, 0.5911, 0.3259], ["O", 0.3492, 0.5379, 0.8892], ["Si", 0.2823, 0.5744, 0.4232], ["O", 0.42, 0.0468, 0.6155], ["O", 0.5851, 0.9613, 0.2804], ["O", 0.2691, 0.0731, 0.5403], ["O", 0.0152, 0.9361, 0.8216], ["O", 0.9444, 0.7415, 0.7536], ["Si", 0.1616, 0.0634, 0.499], ["N", 0.9677, 0.4774, 0.4956], ["O", 0.6195, 0.4967, 0.5428], ["Si", 0.8349, 0.3176, 0.5027], ["O", 0.4692, 0.1214, 0.2801], ["N", 0.5816, 0.7526, 0.7101], ["O", 0.4888, 0.6972, 0.3059], ["Si", 0.5229, 0.8019, 0.2596], ["O", 0.2105, 0.0515, 0.4428], ["Si", 0.4109, 0.2071, 0.8288], ["O", 0.2541, 0.3456, 0.6289], ["N", 0.8956, 0.7929, 0.4241], ["O", 0.7369, 0.2829, 0.4475], ["O", 0.0826, 0.1439, 0.8847], ["Si", 0.3287, 0.6222, 0.839], ["N", 0.6276, 0.447, 0.4142], ["O", 0.1965, 0.8693, 0.7944], ["Si", 0.0987, 0.6004, 0.6406], ["Si", 0.868, 0.6375, 0.2924], ["O", 0.2012, 0.8817, 0.8945], ["Si", 0.4153, 0.4156, 0.5961], ["Si", 0.4942, 0.5976, 0.7465], ["O", 0.1665, 0.6064, 0.2952], ["Si", 0.299, 0.0084, 0.2939], ["Si", 0.9706, 0.7781, 0.4792], ["Si", 0.2134, 0.4197, 0.6766], ["O", 0.5406, 0.2415, 0.6837], ["O", 0.8746, 0.0022, 0.2508], ["Si", 0.8391, 0.3615, 0.3064], ["O", 0.7474, 0.226, 0.2707], ["O", 0.3136, 0.8726, 0.3008], ["Si", 0.5952, 0.3452, 0.5512], ["Si", 0.5662, 0.155, 0.4595], ["O", 0.4362, 0.348, 0.8605], ["Si", 0.1205, 0.1844, 0.632], ["N", 0.9979, 0.1566, 0.5929], ["Si", 0.3681, 0.7834, 0.5835], ["O", 0.9792, 0.3821, 0.3314], ["O", 0.9012, 0.732, 0.2414], ["N", 0.126, 0.1943, 0.4982], ["Si", 0.3182, 0.0358, 0.4082], ["O", 0.642, 0.6976, 0.3916], ["N", 0.5746, 0.0142, 0.4685], ["N", 0.8574, 0.179, 0.5039], ["N", 0.5554, 0.4828, 0.7416], ["Si", 0.0205, 0.577, 0.4433], ["O", 0.397, 0.7314, 0.4337], ["O", 0.254, 0.1524, 0.8124], ["Si", 0.4819, 0.3084, 0.7246], ["Si", 0.0297, 0.4331, 0.8011], ["O", 0.9957, 0.5728, 0.5941], ["O", 0.972, 0.3235, 0.7541], ["O", 0.4036, 0.0648, 0.8473], ["H", 0.8965, 0.9868, 0.2859], ["H", 0.3491, 0.4471, 0.2376], ["H", 0.7329, 0.8802, 0.2317], ["H", 0.9557, 0.0275, 0.2318], ["H", 0.1139, 0.8014, 0.8942], ["H", 0.1066, 0.1042, 0.912], ["H", 0.9985, 0.5883, 0.9158], ["H", 0.6671, 0.5623, 0.886]]}, "structure_after_r2scan": {"lattice_angstrom": [[11.46, 0.0, 0.0], [-5.73, 9.924, 0.0], [0.0, 0.0, 26.397]], "sites_fractional": [["Mo", 0.1729, 0.7319, 0.0634], ["Se", 0.837, 0.3962, 0.0015], ["Se", 0.839, 0.3976, 0.1275], ["Mo", 0.3386, 0.064, 0.0636], ["Se", 0.0045, 0.7314, 0.0014], ["Se", 0.0064, 0.7331, 0.1256], ["Mo", 0.1717, 0.2311, 0.0635], ["Se", 0.8379, 0.8987, 0.0002], ["Se", 0.8382, 0.8964, 0.1261], ["Mo", 0.3374, 0.5632, 0.0619], ["Se", 0.0041, 0.2307, 0.0008], ["Se", 0.0056, 0.231, 0.1269], ["Mo", 0.5046, 0.897, 0.0635], ["Se", 0.1698, 0.5638, 0.9997], ["Se", 0.1728, 0.5646, 0.1259], ["Mo", 0.5057, 0.3976, 0.064], ["Se", 0.1727, 0.065, 0.0004], ["Se", 0.1716, 0.0648, 0.1263], ["Mo", 0.6718, 0.7302, 0.063], ["Se", 0.3393, 0.3961, 0.0002], ["Se", 0.3382, 0.3988, 0.1262], ["Mo", 0.838, 0.0642, 0.0642], ["Se", 0.5053, 0.731, 0.9993], ["Se", 0.5029, 0.7275, 0.1243], ["Mo", 0.6714, 0.2302, 0.0647], ["Se", 0.3397, 0.8981, 0.0003], ["Se", 0.3387, 0.8979, 0.1266], ["Mo", 0.8384, 0.5638, 0.0645], ["Se", 0.5062, 0.231, 0.001], ["Se", 0.5042, 0.2303, 0.1272], ["Mo", 0.0051, 0.899, 0.0631], ["Se", 0.6734, 0.563, 0.0012], ["Se", 0.6718, 0.565, 0.1272], ["Mo", 0.0048, 0.3974, 0.0639], ["Se", 0.6718, 0.0647, 0.0012], ["Se", 0.6698, 0.0625, 0.1278], ["O", 0.3465, 0.3994, 0.5408], ["N", 0.5305, 0.2636, 0.7833], ["Si", 0.2863, 0.8772, 0.8448], ["N", 0.4564, 0.2772, 0.5913], ["O", 0.7305, 0.7439, 0.5801], ["O", 0.6826, 0.923, 0.5415], ["O", 0.2397, 0.7122, 0.6228], ["O", 0.7381, 0.9237, 0.6407], ["Si", 0.5958, 0.089, 0.2728], ["O", 0.7294, 0.3098, 0.3517], ["O", 0.0851, 0.2308, 0.6898], ["Si", 0.4062, 0.8463, 0.468], ["Si", 0.2649, 0.3493, 0.4882], ["N", 0.2174, 0.4534, 0.4687], ["O", 0.2691, 0.0201, 0.3503], ["Si", 0.9366, 0.5905, 0.7403], ["O", 0.7588, 0.927, 0.446], ["Si", 0.3359, 0.1091, 0.5959], ["O", 0.3644, 0.3281, 0.4478], ["O", 0.3167, 0.2238, 0.7166], ["O", 0.033, 0.1506, 0.788], ["O", 0.0766, 0.7192, 0.4611], ["N", 0.2703, 0.4993, 0.3625], ["O", 0.376, 0.7382, 0.2317], ["Si", 0.4515, 0.4919, 0.862], ["Si", 0.6609, 0.8355, 0.5925], ["Si", 0.8925, 0.4956, 0.8445], ["N", 0.5727, 0.9949, 0.69], ["N", 0.9951, 0.5512, 0.7917], ["N", 0.4893, 0.7518, 0.6083], ["Si", 0.6209, 0.5446, 0.3691], ["Si", 0.4803, 0.641, 0.6589], ["N", 0.4754, 0.1606, 0.4109], ["O", 0.6385, 0.7911, 0.2256], ["N", 0.2008, 0.081, 0.6361], ["O", 0.1812, 0.4789, 0.8126], ["O", 0.9179, 0.3655, 0.8496], ["N", 0.351, 0.8063, 0.5262], ["O", 0.0244, 0.9086, 0.5084], ["O", 0.6825, 0.694, 0.486], ["Si", 0.4825, 0.0632, 0.6772], ["Si", 0.1291, 0.4981, 0.3429], ["Si", 0.661, 0.4312, 0.778], ["Si", 0.7162, 0.0013, 0.489], ["Si", 0.2368, 0.0636, 0.6993], ["N", 0.7586, 0.3556, 0.5495], ["O", 0.744, 0.4792, 0.832], ["N", 0.0062, 0.7484, 0.3246], ["O", 0.3015, 0.4375, 0.2692], ["O", 0.9211, 0.9395, 0.3451], ["Si", 0.0633, 0.8179, 0.2571], ["N", 0.4472, 0.5816, 0.8079], ["O", 0.1277, 0.7296, 0.231], ["N", 0.8714, 0.6449, 0.5237], ["Si", 0.7463, 0.7808, 0.4352], ["O", 0.1167, 0.4582, 0.6508], ["Si", 0.2481, 0.7298, 0.262], ["Si", 0.9572, 0.8343, 0.3633], ["Si", 0.9947, 0.1672, 0.5323], ["O", 0.8921, 0.5145, 0.4061], ["O", 0.3303, 0.898, 0.4286], ["Si", 0.4867, 0.3013, 0.443], ["Si", 0.9589, 0.1693, 0.7407], ["N", 0.3282, 0.7564, 0.8443], ["Si", 0.7433, 0.3881, 0.4034], ["O", 0.82, 0.0387, 0.7251], ["O", 0.1299, 0.5677, 0.4024], ["O", 0.0976, 0.974, 0.7281], ["N", 0.5297, 0.2431, 0.4968], ["O", 0.7801, 0.4701, 0.7349], ["Si", 0.9009, 0.5199, 0.5457], ["N", 0.1775, 0.9783, 0.2549], ["Si", 0.3867, 0.5234, 0.3175], ["Si", 0.7223, 0.643, 0.5367], ["Si", 0.0624, 0.8683, 0.7759], ["O", 0.8661, 0.4845, 0.2785], ["Si", 0.0952, 0.089, 0.8281], ["O", 0.0291, 0.6125, 0.6902], ["N", 0.3485, 0.5304, 0.7035], ["O", 0.4778, 0.4655, 0.3415], ["O", 0.5949, 0.5776, 0.8915], ["Si", 0.6682, 0.9263, 0.6959], ["O", 0.3328, 0.0002, 0.7053], ["N", 0.5102, 0.5351, 0.6272], ["O", 0.941, 0.5871, 0.8955], ["O", 0.7335, 0.5773, 0.3261], ["O", 0.3416, 0.5259, 0.8888], ["Si", 0.2803, 0.5618, 0.4236], ["O", 0.4175, 0.0345, 0.6154], ["O", 0.582, 0.9469, 0.2789], ["O", 0.2682, 0.0613, 0.5397], ["O", 0.0087, 0.9261, 0.8208], ["O", 0.9392, 0.7298, 0.7532], ["Si", 0.1612, 0.0512, 0.4981], ["N", 0.9668, 0.4649, 0.4959], ["O", 0.6187, 0.4846, 0.5422], ["Si", 0.8334, 0.3053, 0.5027], ["O", 0.4684, 0.1072, 0.2781], ["N", 0.5788, 0.7403, 0.7096], ["O", 0.4842, 0.6844, 0.3066], ["Si", 0.5217, 0.7872, 0.2592], ["O", 0.2102, 0.0384, 0.4418], ["Si", 0.4048, 0.1939, 0.8294], ["O", 0.2511, 0.3331, 0.6281], ["N", 0.8964, 0.7806, 0.4243], ["O", 0.7359, 0.2711, 0.4473], ["O", 0.0795, 0.1373, 0.8837], ["Si", 0.3223, 0.6103, 0.8387], ["N", 0.6265, 0.4348, 0.4137], ["O", 0.1904, 0.8586, 0.7938], ["Si", 0.0955, 0.5871, 0.6415], ["Si", 0.8672, 0.6242, 0.2926], ["O", 0.1914, 0.8692, 0.8938], ["Si", 0.4127, 0.4025, 0.5957], ["Si", 0.4918, 0.5853, 0.7472], ["O", 0.168, 0.5951, 0.2959], ["Si", 0.2998, 0.9946, 0.2922], ["Si", 0.9701, 0.7658, 0.4797], ["Si", 0.2111, 0.4066, 0.6766], ["O", 0.5363, 0.2289, 0.6844], ["O", 0.8704, 0.9952, 0.2529], ["Si", 0.8379, 0.3482, 0.3061], ["O", 0.7461, 0.2137, 0.2705], ["O", 0.3139, 0.8589, 0.2995], ["Si", 0.593, 0.3329, 0.5512], ["Si", 0.5643, 0.1428, 0.4591], ["O", 0.4284, 0.3346, 0.8605], ["Si", 0.1185, 0.1713, 0.6319], ["N", 0.9971, 0.1429, 0.5918], ["Si", 0.3657, 0.7718, 0.5839], ["O", 0.9789, 0.3703, 0.3311], ["O", 0.8996, 0.719, 0.242], ["N", 0.1262, 0.1822, 0.4971], ["Si", 0.3182, 0.0231, 0.407], ["O", 0.6429, 0.6867, 0.3912], ["N", 0.5732, 0.0024, 0.4684], ["N", 0.8556, 0.1665, 0.5032], ["N", 0.5523, 0.4699, 0.743], ["Si", 0.0201, 0.5653, 0.4439], ["O", 0.396, 0.7182, 0.4345], ["O", 0.2489, 0.14, 0.8112], ["Si", 0.4779, 0.2959, 0.7258], ["Si", 0.0261, 0.4211, 0.8006], ["O", 0.9924, 0.558, 0.5948], ["O", 0.9698, 0.3141, 0.7523], ["O", 0.3954, 0.0513, 0.8481], ["H", 0.8964, 0.98, 0.2872], ["H", 0.3364, 0.4381, 0.236], ["H", 0.7331, 0.8655, 0.2333], ["H", 0.95, 0.0258, 0.2324], ["H", 0.1063, 0.7861, 0.8955], ["H", 0.1137, 0.1089, 0.9116], ["H", 0.0013, 0.5717, 0.9162], ["H", 0.6575, 0.5455, 0.8874]]}, "definitions": "The barrier for holes is the channel's valence edge less the insulator's, and that for electrons is the insulator's conduction edge less the channel's. By our own rule, the glass's valence edge passes over one filled level for every 20 anions, which in oxides usually puts it 0.2 to 0.7 eV under the highest, and with nitrogen can put it further. Its conduction edge passes over up to as many empty levels that are spread over fewer than ten atoms.", "run_times": ["r²SCAN and HSE06 on the channel in our DFT code, 2 runs (3 to 12 atoms): 10 to 58 s each on 16 vCPUs (AMD EPYC).", "melt, quench and vibrations of the glass with PET-MAD, 6 runs (118 atoms): 2,823 to 2,901 s each on 4 vCPUs (AMD EPYC).", "r²SCAN relaxation of the glass in our DFT code, 6 runs (118 atoms): 81 to 374 s each on 16 vCPUs (AMD EPYC, Intel Xeon).", "levels of the glass in our DFT code, once with HSE06 and twice with dielectric-dependent PBE0, 6 runs (118 atoms): 159 to 203 s each on 16 vCPUs (AMD EPYC).", "melt and quench of the film with PET-MAD, 16 runs (154 atoms): 1,053 to 3,859 s each on 4 vCPUs (AMD EPYC, Intel Xeon).", "relaxation of the sheet on the film with PET-MAD and D3, 16 runs (190 atoms): 431 to 784 s each on 4 vCPUs (AMD EPYC, Intel Xeon).", "r²SCAN+rVV10 relaxation of the stack in our DFT code, 16 runs (190 atoms): 70 to 214 s each on 16 vCPUs (AMD EPYC, Intel Xeon)."]}